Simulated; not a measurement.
{"subject": "Diffusion of Br along the coincidence interface of Ir(111) with Ti-terminated TiN(111)", "series": ["Solutes and the host's own atoms diffusing along the coincidence interface of Ir(111) with Ti-terminated TiN(111), in which the moving element changes", "Diffusion of Br along interfaces of Ir (fcc), in which the liner or cap changes"], "method": "Plane-wave PAW r²SCAN, at a cutoff of 570 eV, with no spin–orbit coupling, zero-point energy, tunnelling or entropy. The periodic cell has 187 sites and one defect, 10.9 Å from its images. Its size is fixed, as are the atoms at its second interface, 13.4 Å away through the Ir and 9.4 Å on the other side. The perfect crystal's cell has 108 sites, and meshes that are about as dense. A learned potential proposed the defect's forms and the hops between them, some of several atoms at once, from 4.5 Å into the Ir, where heights are negative, to 1.0 Å beyond the interface. The guest wasn't tried on the sites of the TiN or inside that, where it may lie lower. An optimiser of ours then relaxed on r²SCAN's forces the forms that might be lowest, and the forms and saddles of the lowest routes, aiming at 0.03 eV/Å, on 4 k-points and with a Gaussian smearing of 0.25 eV. Those runs had no spin. It passed by those of the host's hops that the potential, corrected by the case's DFT results, put about 0.3 eV or more under their route's top. Hops in which atoms pass from site to site in a ring round the cell were left out. Each relaxed hop was traced from end to end, in steps that move no atom by more than about 1 Å, so a short one may have no points but its ends and its top. No frequencies were calculated. Each energy is a single point on 25 k-points, with a search for lower electronic states, extrapolated from a smearing of 0.15 eV. There the program solves a few k-points and interpolates to the rest, and the search's trials take a coarser mesh. The other methods are such single points on r²SCAN's deciding structures, on 25 k-points, scaled to their own volume of Ir: PBEsol (480 eV, lengths × 0.9959) and RPBE (480 eV, lengths × 1.011). Lengths, charges and moments are r²SCAN's. A route is a chain of hops that carries Br on without end, at least partly along the named direction, and its migration barrier is its highest point over that defect's lowest form. A guest and its vacancy or extra atom travel together, within about half the cell's width, so routes on which they part are left out. Each activation energy counts from the lowest state in its own cell, so where the interface binds the mover it can have a higher one than the crystal and still carry more. An activation energy adds the cost of forming that defect from the lowest state of Br in the same cell, with the host's atoms taken from or given to the perfect crystal.", "known_errors": "In random cases without a gap, a second search, twice as hard and on another potential, changed the easiest direction's value by 0.03 eV on average (2% of the mean value), and by over 0.1 eV in 4 of 32, and the other direction's by 0.02 eV on average (1% of the mean value), and by over 0.1 eV in 3 of 32. In tests, mostly of metals' grain boundaries, a new search in a cell of about twice the area changed the easiest direction's value by 0.15 eV on average (8% of the mean value), and by over 0.1 eV in 7 of 12, and the other direction's by 0.13 eV on average (6% of the mean value), and by over 0.1 eV in 3 of 11. One ordered boundary or interface at 0 K isn't a real one, which is more disordered and has many routes.", "lab_check": "This sort missed its lab check, of activation energies along wires' interfaces. Differences between liners or caps were off by 0.39 eV, or 128% of their measured size. Real liners and caps are often amorphous, and ours are crystals.", "clean_interface": {"method": "r²SCAN", "surface_cells_of_wire_and_partner": [16, 13], "angle_between_their_shortest_lattice_vectors_deg": 13.9, "wire_strain_percent": 0, "partner_principal_strains_percent": [0.8, 0.8], "wire_thickness_A": 13.4, "partner_thickness_A": 9.4, "wire_atoms_in_a_full_layer": 16, "wire_atoms_added_at_the_interface": 0, "wires_outer_layers": [{"atoms": 16, "spacing_from_the_partners_first_layer_A": 2.2}], "pairs_across_the_interface": {"Ir-N": {"shortest_A": 3.36}, "Ir-Ti": {"shortest_A": 2.41, "within_3.61_A": {"pairs_per_nm2": 46.9, "mean_A": 2.88}}}, "work_of_separation_J_m2": 5.85, "work_of_parting_one_layer_within_the_wire_J_m2": 3.65, "found_by": "learned potentials' searches over translations and the number of the wire's atoms, with the lowest forms relaxed in r²SCAN. The orientation and termination were chosen, and the interface was kept sharp."}, "in_the_perfect_crystal": [{"defect": "Br on a site", "searched": {"PET-MAD": {"starts": 5, "forms": 1}, "r²SCAN": {"forms": 1}}, "forms": [{"form": "A", "Br": {"neighbours_A": {"Ir": [2.51, 2.55, 2.63, 2.68, 2.72, 2.76, 2.83, 2.87, 2.9, 2.95, 3.01, 3.04]}, "next_atom_beyond_those_A": 3.59, "Voronoi_volume_A3": 15.0, "from_the_nearest_Ir_site_A": 0.31, "Bader_charge_e": 0.0}, "over_the_lowest_form_eV": {"r²SCAN": 0.0}}], "lowest_form_over_the_lowest_state_of_Br_here_eV": {"r²SCAN": 0.0, "PBEsol": 0.0, "RPBE": 0.0}}, {"defect": "Br in place of Ir, with one Ir vacancy", "searched": {"PET-MAD": {"starts": 20, "forms": 6, "paths": 16}, "r²SCAN": {"forms": 2, "paths": 1}}, "forms": [{"form": "A", "Br": {"neighbours_A": {"Ir": [2.47, 2.47, 2.47, 2.48]}, "next_atom_beyond_those_A": 2.92, "Voronoi_volume_A3": 17.8, "from_the_nearest_Ir_site_A": 0.89, "Bader_charge_e": -0.07}, "emptiest_Ir_site_before_it_was_emptied": {"neighbours_A": {"Ir": [2.72, 2.72, 2.72, 2.72, 2.72, 2.72, 2.72, 2.72, 2.72, 2.72, 2.72, 2.72]}, "next_atom_beyond_those_A": 3.84, "Voronoi_volume_A3": 14.2}, "nearest_atom_to_that_site_now_A": 1.83, "Br_to_that_A": 1.83, "over_the_lowest_form_eV": {"r²SCAN": 0.0}}, {"form": "B", "Br": {"neighbours_A": {"Ir": [2.56, 2.56, 2.57, 2.57, 2.77, 2.8, 2.81, 2.83, 3.01, 3.02, 3.04, 3.04]}, "next_atom_beyond_those_A": 3.49, "Voronoi_volume_A3": 15.1, "from_the_nearest_Ir_site_A": 0.36, "Bader_charge_e": -0.02}, "emptiest_Ir_site_before_it_was_emptied": {"neighbours_A": {"Ir": [2.72, 2.72, 2.72, 2.72, 2.72, 2.72, 2.72, 2.72, 2.72, 2.72, 2.72, 2.72]}, "next_atom_beyond_those_A": 3.84, "Voronoi_volume_A3": 14.2}, "nearest_atom_to_that_site_now_A": 2.61, "Br_to_that_A": 4.4, "over_the_lowest_form_eV": {"r²SCAN": 1.47}}], "lowest_form_over_the_lowest_state_of_Br_here_eV": {"r²SCAN": 0.05, "PBEsol": 0.53, "RPBE": 0.19}, "main_hops": [{"hop": 1, "between_forms": ["A", "B"], "atoms_that_move_A": [["Ir", 2.58]], "Ir_at_the_top": {"neighbours_A": {"Ir": [2.46, 2.48, 2.51, 2.54, 2.76, 2.87, 3.03, 3.11], "Br": [2.91]}, "next_atom_beyond_those_A": 3.46, "Voronoi_volume_A3": 17.2, "Bader_charge_e": 0.08}, "top_over_its_two_ends_eV": {"r²SCAN": [3.04, 1.57]}, "top_over_the_lowest_form_eV": {"r²SCAN": 3.04}}], "lowest_route_in_any_direction": {"hops_in_a_repeat": 4, "repeat_A": 2.72, "highest_hop": 1, "migration_barrier_eV": {"r²SCAN": 3.04, "PBEsol": 3.06, "RPBE": 2.79}}}, {"defect": "Br as an interstitial, or on a site beside an interstitial Ir atom", "not_calculated": "The learned potential put this defect's forms, and any routes that it found, over 1 eV above another's."}], "at_the_interface": [{"defect": "Br on a site", "searched": {"PET-MAD": {"starts": 28, "forms": 12}, "r²SCAN": {"forms": 5}}, "forms": [{"form": "A", "Br": {"height_A": -0.78, "neighbours_A": {"Ti": [2.47, 2.55], "Ir": [2.58, 2.59, 2.65]}, "next_atom_beyond_those_A": 2.94, "Voronoi_volume_A3": 15.8, "from_the_nearest_Ir_site_A": 0.42, "Bader_charge_e": -0.41}, "over_the_lowest_form_eV": {"r²SCAN": 0.0}}, {"form": "B", "Br": {"height_A": -0.76, "neighbours_A": {"Ti": [2.4, 2.68, 2.95], "Ir": [2.41, 2.46, 2.87, 2.95]}, "next_atom_beyond_those_A": 3.0, "Voronoi_volume_A3": 15.6, "from_the_nearest_Ir_site_A": 0.55, "Bader_charge_e": -0.42}, "over_the_lowest_form_eV": {"r²SCAN": 0.0}}, {"form": "C", "Br": {"height_A": -0.77, "neighbours_A": {"Ti": [2.44, 2.58], "Ir": [2.45, 2.57, 2.74, 2.95, 3.03, 3.04]}, "next_atom_beyond_those_A": 3.07, "Voronoi_volume_A3": 15.7, "from_the_nearest_Ir_site_A": 0.52, "Bader_charge_e": -0.41}, "over_the_lowest_form_eV": {"r²SCAN": 0.05}}], "lowest_form_over_the_lowest_state_of_Br_here_eV": {"r²SCAN": 0.99, "PBEsol": 0.62, "RPBE": 0.79}}, {"defect": "Br in place of Ir, with one Ir vacancy", "searched": {"PET-MAD": {"starts": 292, "forms": 230, "paths": 670}, "r²SCAN": {"forms": 12, "paths": 12, "further_tops_looked_at": 3}}, "forms": [{"form": "A", "Br": {"height_A": -0.8, "neighbours_A": {"Ti": [2.46, 2.49], "Ir": [2.49, 2.55, 2.72]}, "next_atom_beyond_those_A": 3.16, "Voronoi_volume_A3": 18.2, "from_the_nearest_Ir_site_A": 1.26, "Bader_charge_e": -0.5}, "emptiest_Ir_site_before_it_was_emptied": {"height_A": -1.22, "neighbours_A": {"Ti": [2.41], "Ir": [2.67, 2.67, 2.67, 2.69, 2.69, 2.7, 2.72, 2.73, 2.74]}, "next_atom_beyond_those_A": 3.47, "Voronoi_volume_A3": 14.5}, "nearest_atom_to_that_site_now_A": 1.54, "Br_to_that_A": 1.54, "over_the_lowest_form_eV": {"r²SCAN": 0.0}}, {"form": "B", "Br": {"height_A": -0.81, "neighbours_A": {"Ti": [2.39, 2.79, 2.91], "Ir": [2.47, 2.62, 2.7]}, "next_atom_beyond_those_A": 3.12, "Voronoi_volume_A3": 18.8, "from_the_nearest_Ir_site_A": 1.12, "Bader_charge_e": -0.48}, "emptiest_Ir_site_before_it_was_emptied": {"height_A": -1.04, "neighbours_A": {"Ti": [2.63, 2.66, 3.02], "Ir": [2.66, 2.69, 2.69, 2.71, 2.74, 2.78, 2.79, 2.81, 2.82]}, "next_atom_beyond_those_A": 3.56, "Voronoi_volume_A3": 14.6}, "nearest_atom_to_that_site_now_A": 1.66, "Br_to_that_A": 1.66, "over_the_lowest_form_eV": {"r²SCAN": 2.1}}, {"form": "C", "Br": {"height_A": -0.7, "neighbours_A": {"Ir": [2.51, 2.52, 2.69], "Ti": [2.52, 2.56, 2.71]}, "next_atom_beyond_those_A": 3.01, "Voronoi_volume_A3": 15.6, "from_the_nearest_Ir_site_A": 0.45, "Bader_charge_e": -0.46}, "emptiest_Ir_site_before_it_was_emptied": {"height_A": -1.08, "neighbours_A": {"Ti": [2.52, 2.81], "Ir": [2.66, 2.71, 2.72, 2.74, 2.76, 2.76, 2.77, 2.78, 2.8]}, "next_atom_beyond_those_A": 3.22, "Voronoi_volume_A3": 14.8}, "nearest_atom_to_that_site_now_A": 2.4, "Br_to_that_A": 4.94, "over_the_lowest_form_eV": {"r²SCAN": 3.06}}], "lowest_form_over_the_lowest_state_of_Br_here_eV": {"r²SCAN": 0.0, "PBEsol": 0.0, "RPBE": 0.0}, "main_hops": [{"hop": 1, "between_forms": ["one that isn't listed", "one that isn't listed"], "atoms_that_move_A": [["Ir", 2.76]], "Ir_at_the_top": {"height_A": -0.86, "neighbours_A": {"Ti": [2.32, 2.55, 2.87], "Ir": [2.55, 2.59, 2.68]}, "next_atom_beyond_those_A": 3.06, "Voronoi_volume_A3": 17.1, "Bader_charge_e": -0.74}, "top_over_the_lowest_form_eV": {"r²SCAN": 3.85}}, {"hop": 2, "between_forms": ["C", "B"], "atoms_that_move_A": [["Ir", 2.56], ["Br", 1.33]], "Br_at_the_top": {"height_A": -0.83, "neighbours_A": {"Ti": [2.43, 2.61], "Ir": [2.57, 2.66, 2.85, 2.9, 3.09, 3.09, 3.12]}, "next_atom_beyond_those_A": 3.17, "Voronoi_volume_A3": 16.7, "Bader_charge_e": -0.43}, "top_over_its_two_ends_eV": {"r²SCAN": [0.82, 1.78]}, "top_over_the_lowest_form_eV": {"r²SCAN": 3.88}}], "lowest_route_along_[-101]": {"hops_in_a_repeat": 22, "repeat_A": {"[-101]": 5.44, "[1-21]": 9.42}, "highest_hop": 2, "migration_barrier_eV": {"r²SCAN": 3.88, "PBEsol": 3.85, "RPBE": 3.52}}, "lowest_route_along_[1-21]": {"hops_in_a_repeat": 22, "repeat_A": {"[-101]": 5.44, "[1-21]": 9.42}, "highest_hop": 2, "migration_barrier_eV": {"r²SCAN": 3.88, "PBEsol": 3.85, "RPBE": 3.52}}}, {"defect": "Br as an interstitial, or on a site beside an interstitial Ir atom", "not_calculated": "The learned potential put this defect's forms, and any routes that it found, over 1 eV above another's."}], "result": {"in the perfect crystal": {"carried_in_r²SCAN_by": "Br in place of Ir, with one Ir vacancy", "activation_energy_eV": {"r²SCAN": 3.1, "PBEsol": 3.6, "RPBE": 2.99}}, "along [-101]": {"carried_in_r²SCAN_by": "Br in place of Ir, with one Ir vacancy", "activation_energy_eV": {"r²SCAN": 3.88, "PBEsol": 3.85, "RPBE": 3.52}}, "along [1-21]": {"carried_in_r²SCAN_by": "Br in place of Ir, with one Ir vacancy", "activation_energy_eV": {"r²SCAN": 3.88, "PBEsol": 3.85, "RPBE": 3.52}}, "segregation_energy_eV_negative_if_bound": {"r²SCAN": -2.04, "PBEsol": -1.67, "RPBE": -1.76}, "easiest_top_over_the_lowest_state_in_the_perfect_crystal_eV": {"r²SCAN": 1.84, "PBEsol": 2.19, "RPBE": 1.76}, "easiest_direction_less_the_perfect_crystal_eV": {"r²SCAN": 0.79, "PBEsol": 0.26, "RPBE": 0.54}, "agreement": "The methods agree on the sign. In r²SCAN, PBEsol and RPBE the activation energy is higher along the interface. They span 0.53 eV, or 67% of the largest.", "with_the_segregation_energy_counted": {"about": "That difference plus the segregation energy is the change in the activation energy of the flux of Br, while it's dilute and in equilibrium with the perfect crystal. A strongly bound one soon fills its sites, and then gains less.", "easiest_direction_less_the_perfect_crystal_eV": {"r²SCAN": -1.26, "PBEsol": -1.41, "RPBE": -1.23}, "agreement": "The methods agree on the sign. In r²SCAN, PBEsol and RPBE that flux has a lower activation energy along the interface. They span 0.18 eV, or 13% of the largest."}, "log10_rates": {"about": "The common logarithm of (kT/h) exp(−E/kT), per second, with that activation energy as E. The prefactor is assumed, and entropies and correlation are left out, so it may be off by a few powers of ten.", "at_100_C": {"easiest direction": {"r²SCAN": -39.5, "PBEsol": -39.1, "RPBE": -34.7, "spread": 4.8}, "perfect crystal": {"r²SCAN": -29.0, "PBEsol": -35.7, "RPBE": -27.5, "spread": 8.2}}, "at_400_C": {"easiest direction": {"r²SCAN": -15.9, "PBEsol": -15.7, "RPBE": -13.2, "spread": 2.7}, "perfect crystal": {"r²SCAN": -10.1, "PBEsol": -13.8, "RPBE": -9.2, "spread": 4.6}}}}, "structures": {"of": "Br in place of Ir, with one Ir vacancy, at the interface, relaxed in r²SCAN", "cell_A": [[10.8748, 0.0, 0.0], [-5.4374, 9.4178, 0.0], [5.4374, -3.1393, 22.7769]], "interface_at_z_A": 11.39, "symbols": "N N N N N N N N N N N N N Ti Ti Ti Ti Ti Ti Ti Ti Ti Ti Ti Ti Ti Ir Ir Ir Ir Ir Ir Ir Ir Ir Ir Ir Ir Ir Ir Ir Ir Ti Ti Ti Ti Ti Ti Ti Ti Ti Ti Ti Ti Ti N N N N N N N N N N N N N Ti Ti Ti Ti Ti Ti Ti Ti Ti Ti Ti Ti Ti N N N N N N N N N N N N N Ti Ti Ti Ti Ti Ti Ti Ti Ti Ti Ti Ti Ti Ir Ir Ir Ir Ir Ir Ir Ir Ir Ir Ir Ir Ir Ir Ir Ir Ir Ir Ir Ir Ir Ir Ir Ir Ir Ir Ir Ir Ir Ir Ir Ir Ir Ir Ir Ir Ir Ir Ir Ir Ir Ir Ir Ir Ir Ir Ir Ir Ir Ir Ir Ir Ir Ir Ir Ir Ir Ir Ir Ir Ir Ir Ir Ir Ir Ir Ir Ir Ir Ir Ir Ir Ir Ir Ir Ir Ir Ir Br", "lowest_form_A": [[10.06, 3.41, 18.51], [12.15, 1.18, 18.54], [2.07, 4.09, 18.52], [14.24, -1.0, 18.51], [4.22, 1.89, 18.58], [4.96, 4.81, 18.58], [-0.0, 6.28, 18.48], [6.3, -0.26, 18.52], [7.12, 2.71, 18.58], [7.94, 5.58, 18.52], [8.32, -2.42, 18.51], [9.21, 0.51, 18.54], [11.26, -1.7, 18.54], [8.82, 2.23, 19.69], [10.87, -0.0, 19.68], [11.68, 2.86, 19.7], [12.95, -2.13, 19.7], [2.96, 0.66, 19.69], [3.66, 3.53, 19.69], [9.62, 5.13, 19.69], [5.07, -1.48, 19.69], [5.98, 1.4, 19.69], [6.66, 4.48, 19.69], [1.62, 5.77, 19.69], [8.0, -0.73, 19.7], [4.53, 6.53, 19.69], [-0.0, 6.28, 21.84], [4.01, -0.76, 21.88], [2.68, 1.65, 21.89], [1.41, 3.98, 21.88], [2.77, 6.32, 21.88], [6.72, -0.77, 21.88], [5.36, 1.6, 22.01], [4.14, 3.97, 22.01], [5.53, 6.27, 21.89], [9.54, -0.8, 21.83], [8.1, 1.49, 21.89], [6.81, 3.85, 22.01], [8.18, 6.21, 21.88], [12.23, -0.75, 21.83], [10.84, 1.55, 21.83], [9.53, 3.86, 21.88], [7.52, 7.16, 12.48], [9.66, 4.93, 12.53], [4.89, -1.37, 12.4], [0.91, 2.86, 12.49], [1.84, 5.77, 12.46], [7.94, -0.66, 12.5], [2.88, 0.71, 12.49], [3.81, 3.63, 12.48], [4.65, 6.54, 12.47], [10.89, -0.01, 12.51], [5.81, 1.46, 12.48], [6.7, 4.28, 12.5], [8.82, 2.13, 12.5], [-1.65, 6.72, 13.59], [0.49, 4.58, 13.6], [1.26, 7.49, 13.57], [2.56, 2.39, 13.68], [3.4, 5.3, 13.67], [9.61, -1.2, 13.64], [4.59, 0.24, 13.65], [5.45, 3.13, 13.7], [6.27, 5.99, 13.67], [12.55, -0.54, 13.64], [7.52, 0.99, 13.67], [8.38, 3.84, 13.67], [10.49, 1.68, 13.66], [7.96, 5.54, 14.84], [10.07, 3.37, 14.86], [0.04, 6.29, 14.78], [12.15, 1.18, 14.88], [2.11, 4.1, 14.84], [2.94, 7.0, 14.83], [3.35, -1.0, 14.83], [4.2, 1.91, 14.86], [5.02, 4.82, 14.86], [11.29, -1.71, 14.86], [6.28, -0.25, 14.83], [7.12, 2.66, 14.86], [9.21, 0.49, 14.87], [9.64, 5.07, 16.07], [11.73, 2.89, 16.09], [1.68, 5.79, 16.06], [2.94, 0.7, 16.1], [3.77, 3.61, 16.11], [4.59, 6.51, 16.1], [5.03, -1.46, 16.06], [5.87, 1.44, 16.1], [6.7, 4.34, 16.11], [12.97, -2.19, 16.08], [7.94, -0.72, 16.08], [8.8, 2.18, 16.1], [10.88, -0.01, 16.09], [8.37, 3.87, 17.34], [10.47, 1.69, 17.31], [0.43, 4.59, 17.33], [12.55, -0.5, 17.32], [2.51, 2.39, 17.33], [3.34, 5.3, 17.34], [9.2, 6.75, 17.32], [4.61, 0.23, 17.34], [5.44, 3.14, 17.38], [6.26, 6.04, 17.33], [6.69, -1.93, 17.32], [7.54, 0.97, 17.33], [9.61, -1.2, 17.31], [-4.09, 8.67, 1.39], [-0.04, 1.56, 1.39], [-1.42, 3.93, 1.41], [-2.74, 6.33, 1.4], [-1.35, 8.68, 1.41], [2.69, 1.58, 1.37], [1.31, 3.9, 1.4], [-0.01, 6.28, 1.44], [1.39, 8.62, 1.4], [5.45, 1.58, 1.37], [4.05, 3.91, 1.37], [2.73, 6.25, 1.41], [4.09, 8.63, 1.38], [8.15, 1.56, 1.37], [6.77, 3.95, 1.37], [5.43, 6.3, 1.37], [-2.73, 7.88, 3.61], [1.34, 0.81, 3.62], [-0.04, 3.15, 3.61], [-1.39, 5.51, 3.61], [-0.01, 7.87, 3.61], [4.07, 0.81, 3.6], [2.7, 3.15, 3.6], [1.34, 5.49, 3.61], [2.71, 7.84, 3.6], [6.78, 0.79, 3.59], [5.42, 3.15, 3.6], [4.07, 5.49, 3.6], [5.42, 7.86, 3.6], [9.48, 0.79, 3.6], [8.12, 3.15, 3.6], [6.77, 5.5, 3.6], [-1.39, 7.09, 5.81], [2.7, 0.02, 5.82], [1.33, 2.37, 5.83], [-0.04, 4.72, 5.82], [1.34, 7.08, 5.81], [5.43, 0.02, 5.82], [4.05, 2.37, 5.83], [2.68, 4.71, 5.83], [4.05, 7.08, 5.8], [8.14, 0.02, 5.81], [6.77, 2.37, 5.82], [5.4, 4.72, 5.82], [6.76, 7.1, 5.8], [10.85, 0.03, 5.81], [9.49, 2.37, 5.82], [8.11, 4.73, 5.82], [-0.05, 6.29, 7.97], [4.08, -0.74, 8.04], [2.7, 1.6, 8.06], [1.3, 3.96, 8.07], [2.69, 6.28, 8.02], [6.79, -0.78, 8.02], [5.42, 1.58, 8.05], [4.02, 3.93, 8.05], [5.38, 6.29, 8.03], [9.51, -0.77, 8.02], [8.11, 1.59, 8.04], [6.73, 3.95, 8.02], [8.09, 6.36, 7.99], [12.21, -0.74, 8.04], [10.83, 1.6, 8.05], [9.45, 3.95, 8.02], [4.09, 0.79, 10.3], [2.62, 3.14, 10.3], [3.96, 5.46, 10.29], [2.81, 7.84, 10.24], [6.8, 0.76, 10.29], [5.38, 3.15, 10.35], [6.7, 5.56, 10.31], [5.44, 7.89, 10.35], [9.48, 0.78, 10.37], [8.07, 3.18, 10.32], [-1.58, 5.49, 10.17], [-2.72, 7.94, 10.26], [1.3, 0.84, 10.35], [-0.14, 3.17, 10.31], [0.55, 6.73, 10.59]], "top_of_the_easiest_route_A": [[10.06, 3.41, 18.51], [12.15, 1.18, 18.54], [2.07, 4.09, 18.52], [14.24, -1.0, 18.51], [4.22, 1.89, 18.58], [4.96, 4.81, 18.58], [-0.0, 6.28, 18.48], [6.3, -0.26, 18.52], [7.12, 2.71, 18.58], [7.94, 5.58, 18.52], [8.32, -2.42, 18.51], [9.21, 0.51, 18.54], [11.26, -1.7, 18.54], [8.82, 2.23, 19.69], [10.87, -0.0, 19.68], [11.68, 2.86, 19.7], [12.95, -2.13, 19.7], [2.96, 0.66, 19.69], [3.66, 3.53, 19.69], [9.62, 5.13, 19.69], [5.07, -1.48, 19.69], [5.98, 1.4, 19.69], [6.66, 4.48, 19.69], [1.62, 5.77, 19.69], [8.0, -0.73, 19.7], [4.53, 6.53, 19.69], [-0.0, 6.28, 21.84], [4.01, -0.76, 21.88], [2.68, 1.65, 21.89], [1.41, 3.98, 21.88], [2.77, 6.32, 21.88], [6.72, -0.77, 21.88], [5.36, 1.6, 22.01], [4.14, 3.97, 22.01], [5.53, 6.27, 21.89], [9.54, -0.8, 21.83], [8.1, 1.49, 21.89], [6.81, 3.85, 22.01], [8.18, 6.21, 21.88], [12.23, -0.75, 21.83], [10.84, 1.55, 21.83], [9.53, 3.86, 21.88], [7.56, 7.15, 12.51], [9.68, 4.93, 12.5], [4.94, -1.46, 12.53], [0.92, 2.88, 12.48], [1.81, 5.83, 12.5], [7.94, -0.73, 12.58], [2.93, 0.7, 12.5], [3.84, 3.61, 12.48], [4.66, 6.49, 12.49], [10.94, 0.07, 12.58], [5.94, 1.42, 12.24], [6.71, 4.28, 12.49], [8.82, 2.15, 12.5], [-1.66, 6.68, 13.64], [0.49, 4.58, 13.63], [1.23, 7.47, 13.64], [2.58, 2.39, 13.66], [3.4, 5.29, 13.67], [9.63, -1.2, 13.64], [4.62, 0.23, 13.62], [5.48, 3.08, 13.64], [6.29, 5.99, 13.69], [12.56, -0.53, 13.65], [7.54, 0.97, 13.7], [8.38, 3.84, 13.68], [10.5, 1.7, 13.66], [7.96, 5.52, 14.85], [10.07, 3.36, 14.86], [0.02, 6.25, 14.83], [12.17, 1.19, 14.87], [2.13, 4.08, 14.84], [2.95, 6.99, 14.87], [3.33, -1.0, 14.87], [4.24, 1.9, 14.82], [5.04, 4.81, 14.85], [11.29, -1.71, 14.86], [6.27, -0.24, 14.83], [7.12, 2.64, 14.84], [9.22, 0.48, 14.89], [9.63, 5.06, 16.08], [11.74, 2.89, 16.09], [1.69, 5.78, 16.08], [2.96, 0.7, 16.09], [3.79, 3.6, 16.1], [4.6, 6.5, 16.1], [5.03, -1.46, 16.08], [5.87, 1.44, 16.1], [6.7, 4.33, 16.11], [12.97, -2.2, 16.09], [7.95, -0.72, 16.09], [8.8, 2.18, 16.1], [10.89, -0.01, 16.1], [8.37, 3.87, 17.34], [10.48, 1.69, 17.32], [0.43, 4.58, 17.33], [12.55, -0.5, 17.32], [2.52, 2.39, 17.33], [3.34, 5.3, 17.34], [9.2, 6.75, 17.33], [4.62, 0.23, 17.34], [5.44, 3.13, 17.37], [6.26, 6.04, 17.33], [6.69, -1.93, 17.33], [7.55, 0.97, 17.32], [9.61, -1.21, 17.33], [-4.1, 8.67, 1.38], [-0.04, 1.57, 1.38], [-1.42, 3.94, 1.4], [-2.74, 6.34, 1.4], [-1.36, 8.68, 1.4], [2.69, 1.58, 1.37], [1.3, 3.91, 1.4], [-0.02, 6.29, 1.44], [1.38, 8.63, 1.4], [5.44, 1.58, 1.36], [4.05, 3.91, 1.37], [2.72, 6.25, 1.41], [4.08, 8.63, 1.38], [8.14, 1.57, 1.37], [6.76, 3.96, 1.36], [5.42, 6.3, 1.37], [-2.75, 7.88, 3.6], [1.32, 0.81, 3.59], [-0.05, 3.16, 3.61], [-1.4, 5.52, 3.61], [-0.02, 7.88, 3.61], [4.05, 0.82, 3.6], [2.68, 3.15, 3.61], [1.33, 5.51, 3.62], [2.7, 7.86, 3.59], [6.77, 0.8, 3.61], [5.41, 3.16, 3.59], [4.05, 5.51, 3.6], [5.41, 7.87, 3.59], [9.48, 0.8, 3.59], [8.11, 3.16, 3.59], [6.76, 5.52, 3.59], [-1.41, 7.1, 5.81], [2.69, 0.04, 5.8], [1.31, 2.37, 5.81], [-0.05, 4.73, 5.81], [1.32, 7.09, 5.81], [5.42, 0.04, 5.81], [4.05, 2.37, 5.81], [2.67, 4.71, 5.81], [4.02, 7.08, 5.81], [8.12, 0.05, 5.81], [6.76, 2.4, 5.82], [5.39, 4.73, 5.8], [6.74, 7.11, 5.81], [10.83, 0.03, 5.81], [9.47, 2.39, 5.83], [8.1, 4.76, 5.82], [-0.06, 6.32, 7.98], [4.09, -0.7, 8.01], [2.69, 1.61, 8.03], [1.28, 3.91, 8.0], [2.67, 6.26, 8.01], [6.8, -0.73, 8.04], [5.42, 1.62, 8.04], [4.03, 3.94, 8.02], [5.36, 6.3, 7.99], [9.44, -0.75, 7.98], [8.1, 1.64, 8.05], [6.72, 3.98, 8.02], [8.05, 6.37, 8.03], [12.21, -0.71, 8.01], [10.82, 1.57, 8.05], [9.43, 3.99, 8.03], [1.15, 5.41, 10.22], [0.01, 7.92, 10.18], [4.1, 0.84, 10.26], [2.58, 3.09, 10.3], [3.88, 5.37, 10.31], [2.61, 7.66, 10.33], [5.38, 3.21, 10.3], [6.62, 5.72, 10.33], [8.15, 0.84, 10.59], [8.01, 3.45, 10.32], [-1.46, 5.66, 10.21], [-2.65, 7.98, 10.31], [1.32, 0.86, 10.34], [-0.25, 3.08, 10.3], [5.12, 8.19, 10.56]]}, "run_times": ["search for forms and paths on the learned potential PET-MAD, 14 runs (107 to 187 atoms): 2 to 781 s each on 8 vCPUs (AMD EPYC, Intel Xeon).", "search for forms and paths on the learned potential PET-MAD, 2 runs (186 to 188 atoms): 4,964 to 6,767 s each on 16 vCPUs (Intel Xeon).", "force constants on the learned potential PET-MAD, from which DFT's optimiser starts, 10 runs (186 to 187 atoms): 65 to 295 s each on 8 vCPUs (AMD EPYC, Intel Xeon).", "r²SCAN relaxations of forms, paths and saddles in the DFT code, 13 runs (186 to 187 atoms): 15 to 219 s each on one H100.", "r²SCAN single point, with a search for lower electronic states, in the DFT code, 12 runs (107 to 187 atoms): 46 to 89 s each on one H100.", "PBEsol stresses of the perfect crystal, for its lattice, in the DFT code (1 atoms): 5 s on 16 vCPUs (AMD EPYC).", "PBEsol single point, with a search for lower electronic states, in the DFT code, 8 runs (107 to 187 atoms): 22 to 44 s each on one H100.", "RPBE stresses of the perfect crystal, for its lattice, in the DFT code (1 atoms): 5 s on 16 vCPUs (AMD EPYC).", "RPBE single point, with a search for lower electronic states, in the DFT code, 8 runs (107 to 187 atoms): 23 to 47 s each on one H100.", "r²SCAN single point, with a search for lower electronic states, in the DFT code, 2 runs (108 to 187 atoms): 49 to 126 s each on one H200.", "PBEsol single point, with a search for lower electronic states, in the DFT code, 2 runs (108 to 187 atoms): 20 to 70 s each on one H200.", "RPBE single point, with a search for lower electronic states, in the DFT code, 2 runs (108 to 187 atoms): 27 to 78 s each on one H200.", "r²SCAN relaxations of forms, paths and saddles in the DFT code, 4 runs (107 to 108 atoms): 1,039 to 1,385 s each on 8 vCPUs (AMD EPYC 9755)."]}